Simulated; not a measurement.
{"formula": "Sr2PdGa3Al4", "space_group": "P-4m2", "property": "relaxed structure and formation energy", "method": {"name": "r²SCAN", "program": "dft", "known_error": "On alloys and other crystals with few anions or none in our tests, it missed measured formation enthalpies by 0.05 eV per atom and volumes by 1.5% on average. Its competing phases and elements may have used any of our builds. Put on one zero, their energies agreed within 0.13 meV per atom in nine of ten, but about one magnetic run in fifty ended in another state."}, "notes": ["A learned potential took the relaxation's first steps, and DFT finished it. No distortion of lower symmetry was looked for, except any that an order of spins or orbitals brings, so the crystal may be unstable against one.", "The hull is built from a list of measured and predicted phases of these elements, in the same method. Most of those were relaxed by a learned potential and then loosely by DFT, which in a few left the potential's cell as it was.", "In our tests the cohesive energies of 22 transition metals missed by 0.4 eV per atom on average, and a compound carries its elements' errors in proportion.", "The states at the Fermi level are averaged over about 0.1 eV.", "A label such as Ga1 counts that element's sites, in the structure's order.", "Our list of phases has no other structure of this formula, so none was compared."], "structure": {"cell": {"a": 4.343, "c": 10.988}, "sites": [["Sr", "2g", 0, 0.5, 0.2454], ["Pd", "1a", 0, 0, 0], ["Ga", "1b", 0.5, 0.5, 0], ["Ga", "2g", 0, 0.5, 0.6396], ["Al", "1c", 0.5, 0.5, 0.5], ["Al", "1d", 0, 0, 0.5], ["Al", "2g", 0, 0.5, 0.8781]], "relaxed_in": "r²SCAN", "before_relaxation": {"source": "a calculated one from the Alexandria database", "space_group": "P-4m2", "cell": {"a": 4.388, "c": 10.992}, "sites": [["Sr", "2g", 0, 0.5, 0.2468], ["Pd", "1a", 0, 0, 0], ["Ga", "1b", 0.5, 0.5, 0], ["Ga", "2g", 0, 0.5, 0.6392], ["Al", "1c", 0.5, 0.5, 0.5], ["Al", "1d", 0, 0, 0.5], ["Al", "2g", 0, 0.5, 0.8775]]}}, "values": {"formation_energy_eV_per_atom": -0.504, "energy_above_hull_meV_per_atom": 56, "cohesive_energy_eV_per_atom": 3.56, "band_gap_eV": 0.0, "states_at_fermi_level_per_eV_per_atom": 0.31, "unenhanced_sommerfeld_coefficient_mJ_per_K2_per_mol_of_atoms": 0.74, "density_g_per_cm3": 4.8, "volume_Å3_per_atom": 20.73, "magnetic_order": "none", "dimensions_of_bonding": 3, "is_polar": false, "nearest_neighbours_Å": {"Ga–Al": 2.55, "Pd–Al": 2.55, "Sr–Ga": 3.32}, "neighbours": {"Sr": "6 Ga (4 at 3.32 and 2 at 3.46 Å), 8 Al (4 at 3.36 and 4 at 3.54 Å) and 2 Pd at 3.46 Å", "Pd": "4 Al at 2.55 Å, 4 Ga at 3.07 Å and 4 Sr at 3.46 Å [distorted cuboctahedron]", "Ga1": "4 Al at 2.55 Å, 4 Pd at 3.07 Å and 4 Sr at 3.46 Å [distorted cuboctahedron]", "Ga2": "5 Al (1 at 2.62 and 4 at 2.66 Å) and 4 Sr at 3.32 Å", "Al1 and Al2": "4 Ga at 2.66 Å, 4 Al at 3.07 Å and 4 Sr at 3.54 Å [distorted cuboctahedron]", "Al3": "2 Pd at 2.55 Å, 3 Ga (2 at 2.55 and 1 at 2.62 Å) and 4 Sr at 3.36 Å"}, "lowest_mixture_of_other_formulas": [{"formula": "SrPd2Al5", "space_group": "Immm", "share_of_atoms": 0.4, "formation_energy_eV_per_atom": -0.655, "structure_is_from": "OQMD"}, {"formula": "SrGa2Al2", "space_group": "I4/mmm", "share_of_atoms": 0.375, "formation_energy_eV_per_atom": -0.433, "structure_is_from": "the Materials Project"}, {"formula": "SrGa2", "space_group": "P6/mmm", "share_of_atoms": 0.225, "formation_energy_eV_per_atom": -0.602, "structure_is_from": "the Materials Project"}], "energy_above_that_mixture_meV_per_atom": 56}, "notes_on_the_results": {"notes": ["The formation energy is relative to fcc Sr (ferromagnetic in r²SCAN, unlike the real metal; the moments lower that metal by about 8 meV per Sr atom), fcc Pd (ferromagnetic in r²SCAN, unlike the real metal; the moments lower that metal by about 10 meV per Pd atom), α-Ga and fcc Al.", "No moments survive from a start with parallel spins."]}, "run_times": {"relaxation_and_ground_state": ["The learned potential PET-MAD, first guess at the structure, which DFT may not use (10 atoms): 14 s on 4 vCPUs (AMD EPYC).", "r²SCAN single point, 4 runs (10 atoms): from 10 s (144 k-points, light settings) to 19 s (432 k-points) on 4 vCPUs (AMD EPYC), summing to 64 s.", "r²SCAN relaxation (10 atoms, 196 k-points, 5 steps): 5 s on 16 vCPUs (AMD EPYC).", "r²SCAN single point with band energies (10 atoms, 256 k-points, bands at 121 k-points): 13 s on 16 vCPUs (AMD EPYC).", "Together these used 10 vCPU-minutes."]}}